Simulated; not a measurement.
{"film": "Ru", "face": "Ru(0001)", "precursor": "Ru(C6H6)(tmm)", "co_reactants": ["(CH3)3CNH2"], "abbreviations": {"tmm": "trimethylenemethane, C4H6", "C6H6": "benzene, C6H6"}, "about": "A calculated cycle of thermal atomic layer deposition (ALD), in growth on one face of the film itself, so it says nothing of nucleation on another material. Its values are calculated, and use a measurement only where they say so. The precursor and the process may never have been tried, and volatility wasn't calculated. * marks an adsorbed species, (g) a gas and (s) a solid. Formulas show which atoms are joined, and no multiple bonds.", "caveat": "In rev-vdW-DF2's tests of this slab with Cl, CO and an adatom, a finer k-mesh than the energies' moved an energy of adsorption by up to 0.01 eV (0.5%), a wider cell (where the site was the same) by 0.01 eV (0.6%), and more held layers by 0.07 eV (3.3%), where the percentages are of those energies' mean size.", "series": ["Thermal ALD on Ru(0001) with (CH3)3CNH2, in which the metal's precursor changes", "Thermal ALD on Ru(0001) from Ru(C6H6)(tmm), in which the co-reactant changes", "Thermal ALD from Ru(C6H6)(tmm) and (CH3)3CNH2, in which the film or its face changes"], "conditions": "Ru(C6H6)(tmm) at 10 Pa for 2 s, then (CH3)3CNH2 at 100 Pa for 10 s, each followed by 5 s in vacuum.", "method": {"slab": "The slab was cut from the crystal at rev-vdW-DF2's lattice (a = 2.711, c = 4.276 Å), and is 6.4 Å thick, with its lowest 50% of atoms held.", "dft": "Plane-wave PAW DFT in our DFT code. Each adsorbed fragment and each step was calculated alone on a slab about 11 to 14 Å wide. Learned potentials proposed poses and paths, and rev-vdW-DF2 gave the structures and the adsorbates' harmonic vibrations. r²SCAN+rVV10, optB88-vdW and RPBE are single points on those. optB88-vdW is close kin to rev-vdW-DF2, so their agreement shows little. RPBE has no dispersion, and can leave a molecule unbound on those structures, which acts as a false barrier to its landing, so its kinetics means little for bulky precursors.", "network": "The steps were listed by rule: the loss of each ligand, the scissions of small fragments, chosen transfers of H and of ligands, and the ways to volatile products. A step outside that list may be faster. A metal complex or silane that any of our cycles doses is taken only in the pose in which it lands, even where a step makes it on the face. Some have a form that is lower by 0.2 to about 2 eV, so such a step can be far too slow. A larger ligand breaks down only by the one or two routes that a rough search with the learned potential PET-MAD found easiest, and takes H in one order. That choice matters: for one Ru precursor, adding other cycles' carbon fragments cut the growth 7 to 600 times, and the precursor's own deposition thousands of times.", "rates": "Harmonic transition-state theory, on the adsorbates' own modes less a saddle's lowest, with those under 50 cm⁻¹ raised to that, and ideal gases with their full entropy. There's no tunnelling, and equivalent paths count once. Diffusion and a molecule's landing in its adsorbed state are assumed to have no barrier. An atom joins or leaves a solid, with no barrier, as a bare adatom. On a flat face a lone one usually lies well above the solid, so the last ligand may leave more easily at a real step or island. A metal atom can also do so with one of the face's O, as at a kink, and in a further run with one halogen. Either can give etching, which may or may not be real. Where DFT's layers of a compound film's own elements, or of Al or Zn, gather into islands, atoms also pass straight between those and the solids, which can speed etching as well as growth, though a step's values are a lone adatom's. Other atoms first have to leave theirs.", "simulation": "Our own mean-field rate equations, with 15 sites a nm² and nothing fitted to measurements, ran from the clean face for up to 100 cycles. Residues can go on building up for thousands, so even a growth that isn't marked as still changing may later fall, or stop. By-products never return, one with a metal, Si or B but no C or H leaves no faster than its vapour pressure in that functional allows (where it isn't also a reactant, and the calculated solids and 100 Pa of O2 can make it up; RPBE's is often many powers of ten above the others', and can give false etching), and the face keeps its structure. In a cycle, residues stay on top and block the face, and a solid that their chemical potentials favour is only noted. The precursor was also run by itself, on the steps that all its cycles on this face share, and once more with its metal's carbides, nitrides, oxides and phosphides free to grow and one atomic layer of the film within reach. Any carbon of its own can also become graphite, with no barrier, in a third such run, and in no other. In those three its own O, and its N except on a nitride, are crowded as its other fragments are. No other solid has a surface of its own, so the model can miss the growth of an oxide that ends a real window. The cycles ended sooner only where they repeated exactly, or were very slow to integrate. Any others are marked as still changing if their deposit varied by over 5% plus 0.005 atoms a nm² in the last 30, unless they swing. A swing's mean can depend on the time steps. Bare foreign adatoms that are under 1e-20 a site name no solid, unless the face also holds islands of them, or bare carbon chains.", "crowding": "A fragment's binding weakens as in DFT's layers of it, or of one with the same two or more atoms other than H, and steeply beyond the densest, which a small cell can make too sharp for a large ligand. Any other, and NH3, is raised by the layer's spreading pressure times its van der Waals footprint, and if it's volatile by at most its binding. Any attraction in DFT's layers is left out, unless single atoms gather into islands. A gas with a calculated vapour pressure counts as volatile above 1e-4 Pa, a sharp switch that can itself start or stop the growth. Only this cycle's own layers lend their curves, so another cycle on this face may crowd the same fragment differently. A molecule that may lie on top of the layer takes almost no room, so one that evaporates slowly can pile up past a layer. A metal complex's saddle is raised as its reactants are, and any other by the mean of its two sides. There are no hydrogen bonds between unlike species, so NH3 and H2O are hindered too much. In 5678 of our rev-vdW-DF2 calculations of a fragment or a saddle in a layer of another, made after this rule was chosen, the mean rise was 0.52 eV, and 0.80 eV by this rule, whose mean error was 0.50 eV (77% of the rises' mean size). 40% of those layers were of O, CO, Cl or F, and 75% on pure metals. A full layer can jam, since a step's products need their whole size in it, which can give a false lack of growth. Growth can be very sensitive to those sizes: making one residue 7% smaller cut one cycle's a hundredfold, and giving fragments that differ only in H their own sizes, in place of one, moved some onsets by over 200 K, in several functionals alike. The model also assumes that H crowds only H, that bare metal atoms crowd only each other, that a co-reactant's own O, N, halogen, Si, B, Al or Zn species crowd only each other (but for O beside a halide or oxide precursor), and that all the rest crowd each other. In DFT's layers those groups do crowd each other. The assumption stands in for a real layer's defects and for reactions on top of it, so the groups' amounts can add up to more than a real face holds. One further run has a single group. Where a layer was calculated in two cells, and its lone fragment binds more strongly in the wider one than in the narrower, that gain is left out, as is any smaller repulsion."}, "checks_against_measurements": ["This model missed our pass mark against published processes (70% of each outcome right, and temperatures within 50 K, better than guessing their median and 75% in order). So did an earlier version, whose cases guided its changes. It ran at its own doses, on flat faces, and is fitted to no case, but wasn't built blind to any. Growth counted, self-limited or not, at any temperature that the paper tried, unless one foreign solid stayed favoured. The figures are rev-vdW-DF2's. Its new cases are too few for a pass. Of 6 processes that grew the metal, it grew it in 3, but all of those are just old cases with one more dose. In 6 that grew an oxide or a nitride, it grew no metal, but nothing else either. For 7 precursors, its temperatures of decomposition were a mean 219 K from the published ones (42% of the absolute temperature; +162 K with its sign), or 120 K (23%; +40 K) if their carbon can become graphite, against 85 K for guessing their median. Many of the published ones are only upper bounds, and one is disputed. On the old cases, which are no test of the changes, it grew the metal in 19 of the 24 that did (RPBE in 4, and rev-vdW-DF2 in 2 if every adsorbate crowds every other), and wrongly in 3 of the 11 that didn't. It was off by 78 K (16%; +58 K) in 18 lowest reported temperatures of growth, against 47 K for guessing, and by 267 K (50%; +255 K) in 8 of decomposition, or 126 K (24%; +37 K) with graphite, against 86 K. Temperatures outside 50 to 650 °C count as those ends, and without graphite 9 of the 15 precursors didn't decompose below 650 °C. Most of the processes that grew the metal burn the ligands of Ru, Rh or Ir, and none confirms the model's growth from a chloride, or of a silicide or an aluminide.", "Against the tabulated enthalpies of 26 whole reactions of 12 precursors (halides, carbonyls and RuO₄), for each molecule of precursor, the mean absolute error was 1.57 eV (47% of the mean size) in rev-vdW-DF2, 1.59 (47%) in r²SCAN+rVV10, 1.94 (57%) in optB88-vdW and 1.76 (52%) in RPBE. Every one was too far uphill in every method, so the methods' spread doesn't show this error. VASP repeated three of them in all but RPBE, and was a further 0.05 to 0.36 eV uphill (2% to 13% of the error). In rev-vdW-DF2, 93 differences between them of over 0.3 eV (5.1 on average) were 15% off, and 95% had the right sign. So rev-vdW-DF2 missed our pass mark (0.5 eV and 15%). For 3 that burn two precursors' ligands, the mean absolute error was 5.53 eV (8.9% of the mean size) in rev-vdW-DF2, 4.46 (7.1%) in r²SCAN+rVV10, 5.67 (9.1%) in optB88-vdW and 4.88 (7.8%) in RPBE. So rev-vdW-DF2 missed our pass mark (the same).", "Against 15 barriers of small molecules on Ru, Rh, Ir and NiAl, derived from measurements (three are those of functionals that match molecular beams, one of them RPBE), the mean absolute error was 0.41 eV (46% of the mean size) in rev-vdW-DF2, 0.50 (55%) in r²SCAN+rVV10, 0.35 (39%) in optB88-vdW and 0.16 (18%) in RPBE. On average rev-vdW-DF2 put the 7 from the gas 0.56 eV (77%) too low, the 5 splittings on the surface 0.29 eV (31%) too low and the 3 recombinations 0.28 eV (22%) too high. In rev-vdW-DF2, 29 differences between them of over 0.2 eV (0.87 on average) were 58% off, and 86% had the right sign. So rev-vdW-DF2 missed our pass mark (0.2 eV and 25%, with differences under 50% off and 85% right in sign). RPBE met it. Trends between faces are barely tested. No measured case had a halogen, a precursor or a large ligand, or was on Mo or a silicide.", "Against 9 binding energies of H, O and small molecules on Ru, Rh and Ir, derived from measurements, the mean absolute error was 0.33 eV (29% of the mean size) in rev-vdW-DF2, 0.49 (43%) in r²SCAN+rVV10, 0.33 (29%) in optB88-vdW and 0.29 (25%) in RPBE. In rev-vdW-DF2, all of them were too strong. RPBE's error is mostly that of NH₃ and two alkanes, which it binds too weakly or not at all. In rev-vdW-DF2, 7 differences between them of over 0.2 eV (0.61 on average) were 25% off, and 100% had the right sign. So rev-vdW-DF2 missed our pass mark (0.2 eV and 25%, with differences under 50% off and 85% right in sign). Trends between faces are barely tested. No measured case had a halogen, a precursor or a large ligand, or was on Mo or a compound."], "this_network": {"fragments": 98, "steps": {"with a saddle": 139, "with an estimated top": 2}, "layers": 13}, "how_steps_are_given": "Each functional's list is the reaction energy and the barrier (electronic, in eV), and log10 of the rate constant per second at 200, 300 and 400 °C. All are for the bare face, and count from reactants that lie apart, so crowding changes them. A rate is the constant times each reactant's coverage, and a landing's is for one site at its dose's pressure. The bonds and the prefactor are rev-vdW-DF2's, and the prefactor goes with the electronic barrier at 300 °C. The lists of fastest steps rank only scissions, chosen transfers and desorption, and not additions or most other reverse steps, which may be faster.", "cycle": {"simulation": "rev-vdW-DF2's at 400 °C", "outcome": "no growth of Ru, with solid C favoured", "route": "A closed route for one unit of film, which doesn't run at any useful rate. It's pieced together from the commonest steps in any of that simulation's cycles, with a preference for taking up a co-reactant and for ordinary by-products.", "net": {"reaction": "Ru(C6H6)(tmm)(g) + 2 (CH3)3CNH2(g) → Ru(s) + 8 C2H4(g) + 2 HCN(g)", "electronic energy, and free energy at 200, 300 and 400 °C with each gas at 1 bar, in eV": {"rev-vdW-DF2": [7.81, 1.47, 0.3, -0.85], "r²SCAN+rVV10": [8.62, 2.28, 1.11, -0.04], "optB88-vdW": [7.31, 0.98, -0.19, -1.35], "RPBE": [5.76, -0.57, -1.74, -2.9]}, "agreement": "The functionals disagree on the sign at 300 °C, where they differ by up to 2.85 eV, or 341% of its mean size.", "by_other_methods": {"about": "Enthalpy at 298 K, partly from measurement. The gases and the solid's free atoms are in each method, in Gaussians, with rev-vdW-DF2's vibrations. The atoms condense by their elements' measured enthalpies of sublimation (CRC Handbook, 2000), and a compound forms from its elements in rev-vdW-DF2. It has no spin–orbit coupling, whose lowering of a heavy atom would put deposition further downhill. No rate or simulation uses it. Against the tabulated enthalpies of 12 reductions of gaseous halides and oxides by H₂, the mean absolute error was 0.46 eV (20% of the mean size) in ωB97M-V, 0.55 (23%) in ωB97M(2) and 0.35 (15%) in CCSD(T). So ωB97M-V missed our pass mark (0.5 eV and 15%). On the 26 reactions by which the slabs' methods were checked, the mean absolute error was 0.72 eV (21% of the mean size) in ωB97M-V, 0.85 (25%) in ωB97M(2) and 0.32 (9.4%) in CCSD(T). On the 3 that burn ligands, the mean absolute error was 1.68 eV (2.7% of the mean size) in ωB97M-V, 1.68 (2.7%) in ωB97M(2) and 0.32 (2.1%) in CCSD(T) (on the 1 that gave a value). No scored case had Rh or Ir.", "enthalpy_at_25_°C_eV": {"CCSD(T)": 6.6, "ωB97M-V": 6.41, "ωB97M(2)": 7.38}}}, "doses": [{"dose": "Ru(C6H6)(tmm)", "sum": "Ru(C6H6)(tmm)(g) + 2 CH2CC* + 16 CCHC* → Ru(s) + 8 C2H4(g) + 24 C2*", "steps": [{"step": "Ru(C6H6)(tmm)(g) → Ru(C6H6)(tmm)*", "rev-vdW-DF2": [-1.74, 0.0, 3.7, 3.7, 3.6], "r²SCAN+rVV10": [-2.09, 0.0, 3.7, 3.7, 3.6], "optB88-vdW": [-1.64, 0.0, 3.7, 3.7, 3.6], "RPBE": [0.19, 0.19, -2.0, -1.5, -1.1]}, {"step": "Ru(C6H6)(tmm)* → Ru(CH2C(CH)CH2)(C6H6)* + H*", "rev-vdW-DF2": [-2.59, 0.62, 7.4, 8.3, 8.9], "r²SCAN+rVV10": [-2.74, 0.66, 7.0, 7.9, 8.6], "optB88-vdW": [-2.54, 0.66, 7.0, 7.9, 8.6], "RPBE": [-2.11, 0.4, 9.7, 10.2, 10.5], "bonds_at_the_saddle": "C–H 1.51 Å", "log10_prefactor": 13.7}, {"step": "Ru(CH2C(CH)CH2)(C6H6)* → Ru(C6H6)* + CH2C(CH)CH2*", "rev-vdW-DF2": [0.04, 0.33, 9.6, 10.2, 10.6], "r²SCAN+rVV10": [-0.04, 0.32, 9.6, 10.2, 10.6], "optB88-vdW": [0.05, 0.33, 9.6, 10.2, 10.6], "RPBE": [-0.12, 0.29, 10.0, 10.5, 10.9], "bonds_at_the_saddle": "Ru–C 2.75 Å", "log10_prefactor": 13.1}, {"step": "Ru(C6H6)* → Ru* + C6H6*", "note": "Its top is the highest of several saddles.", "rev-vdW-DF2": [-0.42, 0.63, 5.4, 6.4, 7.1], "r²SCAN+rVV10": [-0.5, 0.64, 5.3, 6.4, 7.1], "optB88-vdW": [-0.25, 0.75, 4.1, 5.3, 6.2], "RPBE": [0.34, 1.38, -2.7, -0.2, 1.5], "bonds_at_the_saddle": "Ru–C 2.63 Å", "log10_prefactor": 11.9}, {"step": "C6H6* → cyclo[CCHCHCHCHCH]* + H*", "rev-vdW-DF2": [0.28, 0.84, 5.3, 6.6, 7.6], "r²SCAN+rVV10": [0.26, 0.86, 5.0, 6.4, 7.4], "optB88-vdW": [0.35, 0.9, 4.6, 6.1, 7.1], "RPBE": [0.34, 0.89, 4.7, 6.2, 7.2], "bonds_at_the_saddle": "C–H 1.66 Å", "log10_prefactor": 14.0}, {"step": "cyclo[CCHCHCHCHCH]* → cyclo[CCCHCHCHCH]* + H*", "rev-vdW-DF2": [0.42, 1.08, 3.1, 5.0, 6.4], "r²SCAN+rVV10": [0.5, 1.18, 2.1, 4.2, 5.7], "optB88-vdW": [0.29, 0.96, 4.4, 6.1, 7.3], "RPBE": [-0.09, 0.61, 8.2, 9.2, 9.9], "bonds_at_the_saddle": "C–H 1.49 Å", "log10_prefactor": 14.6}, {"step": "cyclo[CCCHCHCHCH]* → CCHCHCHCHC*", "rev-vdW-DF2": [-0.94, 0.79, 5.3, 6.7, 7.7], "r²SCAN+rVV10": [-1.18, 0.81, 5.1, 6.5, 7.5], "optB88-vdW": [-0.72, 0.84, 4.8, 6.3, 7.3], "RPBE": [-0.4, 0.83, 4.9, 6.4, 7.4], "bonds_at_the_saddle": "C–C 2.00 Å", "log10_prefactor": 13.6}, {"step": "CCHCHCHCHC* → CCHCHCCHC* + H*", "rev-vdW-DF2": [-0.29, 0.53, 9.2, 9.9, 10.4], "r²SCAN+rVV10": [-0.29, 0.5, 9.5, 10.2, 10.7], "optB88-vdW": [-0.17, 0.61, 8.3, 9.2, 9.8], "RPBE": [-0.18, 0.64, 8.0, 8.9, 9.6], "bonds_at_the_saddle": "C–H 1.56 Å", "log10_prefactor": 14.5}, {"step": "CCHCHCCHC* → CCHCHC* + CHC*", "rev-vdW-DF2": [-0.03, 1.11, 2.3, 4.3, 5.7], "r²SCAN+rVV10": [-0.11, 1.12, 2.2, 4.2, 5.6], "optB88-vdW": [0.01, 1.16, 1.7, 3.8, 5.3], "RPBE": [-0.05, 1.13, 2.1, 4.1, 5.6], "bonds_at_the_saddle": "C–C 1.89 Å", "log10_prefactor": 14.0}, {"step": "CH2C(CH)CH2* → CH2C(C)CH2* + H*", "rev-vdW-DF2": [-0.33, 0.27, 11.1, 11.5, 11.8], "r²SCAN+rVV10": [-0.38, 0.26, 11.2, 11.6, 11.8], "optB88-vdW": [-0.29, 0.3, 10.7, 11.2, 11.5], "RPBE": [-0.29, 0.3, 10.7, 11.2, 11.5], "bonds_at_the_saddle": "C–H 1.59 Å", "log10_prefactor": 13.8}, {"step": "CH2C(C)CH2* → CH2C(C)CH* + H*", "rev-vdW-DF2": [0.1, 0.64, 7.6, 8.6, 9.3], "r²SCAN+rVV10": [0.06, 0.63, 7.7, 8.7, 9.4], "optB88-vdW": [0.21, 0.74, 6.5, 7.7, 8.5], "RPBE": [0.19, 0.72, 6.8, 7.9, 8.7], "bonds_at_the_saddle": "C–H 1.65 Å", "log10_prefactor": 14.2}, {"step": "CH2C(C)CH* → CH2C(C)C* + H*", "rev-vdW-DF2": [0.2, 0.74, 6.7, 7.8, 8.6], "r²SCAN+rVV10": [0.14, 0.72, 6.9, 8.0, 8.8], "optB88-vdW": [0.31, 0.85, 5.5, 6.8, 7.8], "RPBE": [0.33, 0.88, 5.2, 6.6, 7.6], "bonds_at_the_saddle": "C–H 1.65 Å", "log10_prefactor": 14.3}, {"step": "CH2C(C)C* → CH2CC* + C*", "rev-vdW-DF2": [-0.64, 0.5, 8.3, 9.3, 9.9], "r²SCAN+rVV10": [-0.77, 0.55, 7.8, 8.8, 9.5], "optB88-vdW": [-0.68, 0.42, 9.2, 10.0, 10.5], "RPBE": [-0.7, 0.29, 10.6, 11.1, 11.5], "bonds_at_the_saddle": "C–C 1.89 Å", "log10_prefactor": 13.7}, {"step": "CCHCHC* → CHCHC* + C*", "rev-vdW-DF2": [0.28, 1.3, -0.4, 1.9, 3.6], "r²SCAN+rVV10": [0.14, 1.3, -0.4, 2.0, 3.6], "optB88-vdW": [0.3, 1.33, -0.7, 1.7, 3.4], "RPBE": [0.34, 1.35, -1.0, 1.5, 3.2], "bonds_at_the_saddle": "C–C 2.00 Å", "log10_prefactor": 13.4}, {"step": "CHCHC* → CCHC* + H*", "rev-vdW-DF2": [0.09, 0.65, 7.6, 8.6, 9.3], "r²SCAN+rVV10": [0.06, 0.66, 7.5, 8.5, 9.2], "optB88-vdW": [0.17, 0.73, 6.7, 7.9, 8.7], "RPBE": [0.14, 0.7, 7.0, 8.1, 8.9], "bonds_at_the_saddle": "C–H 1.67 Å", "log10_prefactor": 14.3}, {"step": "CH2CC* → CH2C* + C*", "times": "3", "rev-vdW-DF2": [-0.57, 1.02, 2.2, 4.1, 5.4], "r²SCAN+rVV10": [-0.69, 1.01, 2.3, 4.1, 5.4], "optB88-vdW": [-0.57, 1.03, 2.1, 4.0, 5.3], "RPBE": [-0.53, 1.03, 2.1, 4.0, 5.3], "bonds_at_the_saddle": "C–C 2.02 Å", "log10_prefactor": 13.1}, {"step": "CCHC* → CHC* + C*", "times": "17", "rev-vdW-DF2": [-0.33, 0.91, 4.3, 5.9, 7.1], "r²SCAN+rVV10": [-0.47, 0.86, 4.7, 6.3, 7.4], "optB88-vdW": [-0.3, 0.95, 3.9, 5.6, 6.8], "RPBE": [-0.27, 0.96, 3.7, 5.5, 6.7], "bonds_at_the_saddle": "C–C 1.90 Å", "log10_prefactor": 13.9}, {"step": "Ru* → Ru(s)", "reaction_energy_eV": {"rev-vdW-DF2": -1.34, "r²SCAN+rVV10": -1.37, "optB88-vdW": -1.26, "RPBE": -1.24}}, {"step": "CHC* → C2* + H*", "times": "24", "rev-vdW-DF2": [0.48, 1.31, 0.7, 2.9, 4.5], "r²SCAN+rVV10": [0.42, 1.31, 0.7, 2.9, 4.5], "optB88-vdW": [0.52, 1.35, 0.3, 2.6, 4.2], "RPBE": [0.55, 1.37, 0.0, 2.4, 4.0], "bonds_at_the_saddle": "C–H 1.60 Å", "log10_prefactor": 14.4}, {"step": "C* + H* → CH*", "times": "11", "rev-vdW-DF2": [-0.05, 0.79, 4.9, 6.4, 7.5], "r²SCAN+rVV10": [0.04, 0.86, 4.2, 5.8, 7.0], "optB88-vdW": [-0.11, 0.79, 5.0, 6.4, 7.5], "RPBE": [-0.12, 0.78, 5.1, 6.6, 7.6], "bonds_at_the_saddle": "C–H 1.62 Å", "log10_prefactor": 13.4}, {"step": "CH* + C* → CHC*", "times": "11", "rev-vdW-DF2": [0.3, 1.35, -1.4, 1.1, 2.9], "r²SCAN+rVV10": [0.41, 1.48, -2.8, 0.0, 1.9], "optB88-vdW": [0.32, 1.36, -1.5, 1.1, 2.8], "RPBE": [0.26, 1.31, -0.9, 1.5, 3.2], "bonds_at_the_saddle": "C–C 2.12 Å", "log10_prefactor": 13.0}, {"step": "CHC* + H* → CH2C*", "times": "5", "rev-vdW-DF2": [0.1, 0.9, 3.8, 5.4, 6.6], "r²SCAN+rVV10": [0.18, 0.94, 3.3, 5.1, 6.3], "optB88-vdW": [-0.03, 0.91, 3.7, 5.4, 6.6], "RPBE": [-0.05, 0.89, 3.9, 5.6, 6.8], "bonds_at_the_saddle": "C–H 1.48 Å", "log10_prefactor": 13.4}, {"step": "CH2C* + H* → CH2CH*", "times": "8", "rev-vdW-DF2": [0.52, 0.62, 6.5, 7.7, 8.5], "r²SCAN+rVV10": [0.57, 0.66, 6.1, 7.3, 8.2], "optB88-vdW": [0.5, 0.62, 6.5, 7.7, 8.5], "RPBE": [0.49, 0.6, 6.7, 7.8, 8.6], "bonds_at_the_saddle": "C–H 1.52 Å", "log10_prefactor": 13.1}, {"step": "CH2CH* + H* → C2H4*", "times": "8", "rev-vdW-DF2": [0.31, 0.59, 6.7, 7.9, 8.7], "r²SCAN+rVV10": [0.35, 0.62, 6.4, 7.6, 8.4], "optB88-vdW": [0.27, 0.59, 6.7, 7.9, 8.7], "RPBE": [0.28, 0.58, 6.8, 8.0, 8.7], "bonds_at_the_saddle": "C–H 1.57 Å", "log10_prefactor": 13.1}, {"step": "C2H4* → C2H4(g)", "times": "8", "rev-vdW-DF2": [1.45, 1.45, 1.4, 4.1, 6.0], "r²SCAN+rVV10": [1.72, 1.72, -1.5, 1.7, 3.9], "optB88-vdW": [1.28, 1.28, 3.3, 5.6, 7.3], "RPBE": [0.53, 0.53, 11.2, 12.2, 12.9], "log10_prefactor": 16.9}]}, {"dose": "(CH3)3CNH2", "sum": "2 (CH3)3CNH2(g) + 24 C2* → 2 CH2CC* + 2 HCN(g) + 16 CCHC*", "steps": [{"step": "(CH3)3CNH2(g) → (CH3)3CNH2*", "times": "2", "rev-vdW-DF2": [-1.44, 0.0, 5.0, 4.9, 4.9], "r²SCAN+rVV10": [-1.65, 0.0, 5.0, 4.9, 4.9], "optB88-vdW": [-1.48, 0.0, 5.0, 4.9, 4.9], "RPBE": [-0.3, 0.0, 3.5, 3.1, 2.9]}, {"step": "(CH3)3CNH2* → CH3C(CH2)(CH3)NH2* + H*", "times": "2", "rev-vdW-DF2": [-0.31, 0.57, 7.8, 8.6, 9.2], "r²SCAN+rVV10": [-0.42, 0.56, 7.9, 8.7, 9.3], "optB88-vdW": [-0.15, 0.69, 6.5, 7.5, 8.3], "RPBE": [0.06, 0.85, 4.8, 6.2, 7.1], "bonds_at_the_saddle": "C–H 1.55 Å", "log10_prefactor": 13.6}, {"step": "CH3C(CH2)(CH3)NH2* → CH3C(CH)(CH3)NH2* + H*", "times": "2", "rev-vdW-DF2": [-0.33, 0.34, 10.5, 11.0, 11.4], "r²SCAN+rVV10": [-0.37, 0.36, 10.3, 10.9, 11.2], "optB88-vdW": [-0.25, 0.38, 10.1, 10.7, 11.1], "RPBE": [-0.23, 0.39, 10.0, 10.6, 11.0], "bonds_at_the_saddle": "C–H 1.64 Å", "log10_prefactor": 14.0}, {"step": "CH3C(CH)(CH3)NH2* → CH3C(C)(CH3)NH2* + H*", "times": "2", "rev-vdW-DF2": [-0.56, 0.24, 11.4, 11.7, 11.9], "r²SCAN+rVV10": [-0.64, 0.22, 11.5, 11.8, 12.0], "optB88-vdW": [-0.51, 0.27, 11.0, 11.4, 11.7], "RPBE": [-0.52, 0.29, 10.8, 11.2, 11.5], "bonds_at_the_saddle": "C–H 1.58 Å", "log10_prefactor": 13.7}, {"step": "CH3C(C)(CH3)NH2* → CH3C(C)CH3* + NH2*", "times": "2", "rev-vdW-DF2": [-0.39, 0.97, 4.0, 5.7, 6.8], "r²SCAN+rVV10": [-0.44, 1.0, 3.6, 5.4, 6.6], "optB88-vdW": [-0.38, 0.95, 4.1, 5.8, 7.0], "RPBE": [-0.31, 1.05, 3.1, 4.9, 6.2], "bonds_at_the_saddle": "C–N 2.08 Å", "log10_prefactor": 14.2}, {"step": "CH3C(C)CH3* → CH3C(C)CH2* + H*", "times": "2", "rev-vdW-DF2": [-0.27, 0.71, 6.5, 7.6, 8.3], "r²SCAN+rVV10": [-0.39, 0.73, 6.3, 7.4, 8.2], "optB88-vdW": [-0.12, 0.83, 5.3, 6.5, 7.5], "RPBE": [-0.04, 0.87, 4.8, 6.2, 7.2], "bonds_at_the_saddle": "C–H 1.57 Å", "log10_prefactor": 13.8}, {"step": "CH3C(C)CH2* → CH3C(C)CH* + H*", "times": "2", "rev-vdW-DF2": [-0.24, 0.34, 10.6, 11.1, 11.4], "r²SCAN+rVV10": [-0.27, 0.34, 10.6, 11.0, 11.4], "optB88-vdW": [-0.2, 0.38, 10.1, 10.7, 11.1], "RPBE": [-0.22, 0.36, 10.4, 10.9, 11.2], "bonds_at_the_saddle": "C–H 1.59 Å", "log10_prefactor": 14.0}, {"step": "CH3C(C)CH* → CH3C(C)C* + H*", "times": "2", "rev-vdW-DF2": [0.07, 0.63, 7.6, 8.6, 9.3], "r²SCAN+rVV10": [0.05, 0.65, 7.5, 8.5, 9.2], "optB88-vdW": [0.16, 0.71, 6.8, 7.9, 8.7], "RPBE": [0.14, 0.7, 6.9, 8.0, 8.7], "bonds_at_the_saddle": "C–H 1.66 Å", "log10_prefactor": 14.2}, {"step": "CH3C(C)C* → CH3CC* + C*", "times": "2", "rev-vdW-DF2": [-0.26, 0.82, 5.0, 6.5, 7.6], "r²SCAN+rVV10": [-0.4, 0.82, 5.1, 6.6, 7.6], "optB88-vdW": [-0.23, 0.82, 5.0, 6.5, 7.6], "RPBE": [-0.21, 0.84, 4.9, 6.4, 7.5], "bonds_at_the_saddle": "C–C 2.05 Å", "log10_prefactor": 13.8}, {"step": "CH3CC* → CH2CC* + H*", "times": "2", "rev-vdW-DF2": [0.14, 0.74, 6.4, 7.6, 8.4], "r²SCAN+rVV10": [0.08, 0.72, 6.6, 7.7, 8.5], "optB88-vdW": [0.2, 0.83, 5.5, 6.8, 7.7], "RPBE": [0.34, 0.92, 4.5, 6.0, 7.0], "bonds_at_the_saddle": "C–H 1.59 Å", "log10_prefactor": 14.1}, {"step": "NH2* → NH* + H*", "times": "2", "rev-vdW-DF2": [-0.68, 0.69, 7.2, 8.2, 9.0], "r²SCAN+rVV10": [-0.77, 0.69, 7.2, 8.2, 9.0], "optB88-vdW": [-0.62, 0.75, 6.6, 7.7, 8.5], "RPBE": [-0.55, 0.79, 6.1, 7.3, 8.2], "bonds_at_the_saddle": "N–H 1.36 Å", "log10_prefactor": 14.3}, {"step": "NH* → H* + N*", "times": "2", "rev-vdW-DF2": [-0.18, 1.07, 3.3, 5.1, 6.3], "r²SCAN+rVV10": [-0.25, 1.1, 3.0, 4.8, 6.1], "optB88-vdW": [-0.13, 1.12, 2.9, 4.7, 6.0], "RPBE": [-0.15, 1.09, 3.2, 5.0, 6.2], "bonds_at_the_saddle": "N–H 1.44 Å", "log10_prefactor": 14.5}, {"step": "C2* + H* → CHC*", "times": "24", "rev-vdW-DF2": [-0.48, 0.82, 4.7, 6.3, 7.4], "r²SCAN+rVV10": [-0.42, 0.89, 4.1, 5.7, 6.9], "optB88-vdW": [-0.52, 0.83, 4.7, 6.3, 7.3], "RPBE": [-0.55, 0.82, 4.8, 6.3, 7.4], "bonds_at_the_saddle": "C–H 1.60 Å", "log10_prefactor": 13.5}, {"step": "CHC* → CH* + C*", "times": "8", "rev-vdW-DF2": [-0.3, 1.04, 2.1, 3.9, 5.3], "r²SCAN+rVV10": [-0.41, 1.07, 1.8, 3.7, 5.1], "optB88-vdW": [-0.32, 1.03, 2.2, 4.0, 5.4], "RPBE": [-0.26, 1.05, 2.0, 3.9, 5.2], "bonds_at_the_saddle": "C–C 2.12 Å", "log10_prefactor": 13.1}, {"step": "CH* → C* + H*", "times": "6", "rev-vdW-DF2": [0.05, 0.84, 5.2, 6.6, 7.6], "r²SCAN+rVV10": [-0.04, 0.82, 5.4, 6.8, 7.8], "optB88-vdW": [0.11, 0.9, 4.6, 6.1, 7.2], "RPBE": [0.12, 0.9, 4.7, 6.2, 7.2], "bonds_at_the_saddle": "C–H 1.62 Å", "log10_prefactor": 14.1}, {"step": "CHC* + C* → CCHC*", "times": "16", "rev-vdW-DF2": [0.33, 1.23, 0.0, 2.3, 3.9], "r²SCAN+rVV10": [0.47, 1.34, -1.1, 1.4, 3.1], "optB88-vdW": [0.3, 1.25, -0.1, 2.2, 3.8], "RPBE": [0.27, 1.23, 0.1, 2.3, 3.9], "bonds_at_the_saddle": "C–C 1.90 Å", "log10_prefactor": 13.1}, {"step": "CH* + N* → HCN*", "times": "2", "rev-vdW-DF2": [1.1, 1.74, -5.2, -1.9, 0.4], "r²SCAN+rVV10": [1.22, 1.9, -6.9, -3.3, -0.8], "optB88-vdW": [1.12, 1.76, -5.4, -2.1, 0.2], "RPBE": [1.07, 1.7, -4.8, -1.6, 0.6], "bonds_at_the_saddle": "C–N 1.88 Å", "log10_prefactor": 13.4}, {"step": "HCN* → HCN(g)", "times": "2", "rev-vdW-DF2": [2.05, 2.05, -4.6, -0.9, 1.7], "r²SCAN+rVV10": [2.3, 2.3, -7.3, -3.1, -0.2], "optB88-vdW": [1.86, 1.86, -2.7, 0.7, 3.1], "RPBE": [1.21, 1.21, 4.3, 6.4, 8.0], "log10_prefactor": 17.1}]}]}, "competing_reactions": {"fastest_steps_of_each_reactant_and_ligand": {"Ru(C6H6)(tmm)*": [{"step": "Ru(C6H6)(tmm)* → Ru(CH2C(CH)CH2)(C6H6)* + H*", "values": "as above"}, {"step": "Ru(C6H6)(tmm)* → Ru(cyclo[CCHCHCHCHCH])(tmm)* + H*", "rev-vdW-DF2": [-3.18, 0.7, 6.6, 7.6, 8.3], "r²SCAN+rVV10": [-3.56, 0.69, 6.6, 7.7, 8.4], "optB88-vdW": [-2.86, 0.78, 5.7, 6.9, 7.7], "RPBE": [-1.95, 0.75, 6.0, 7.2, 8.0], "bonds_at_the_saddle": "C–H 1.60 Å", "log10_prefactor": 13.7}, {"step": "Ru(C6H6)(tmm)* → Ru(tmm)* + C6H6*", "note": "Its top isn't a converged saddle, but is held where a learned potential's was.", "rev-vdW-DF2": [-2.85, -0.3, 1.8, 3.3], "r²SCAN+rVV10": [-3.17, 1.17, 0.1, 2.2, 3.6], "optB88-vdW": [-2.63, 1.16, 0.2, 2.2, 3.6], "RPBE": [-1.77, 1.18, 0.0, 2.0, 3.5], "log10_prefactor": 12.4}, {"step": "Ru(C6H6)(tmm)* → Ru(C6H6)(tmm)(g)", "rev-vdW-DF2": [1.74, 1.74, -1.8, 1.4, 3.5], "r²SCAN+rVV10": [2.09, 2.09, -5.6, -1.8, 0.9], "optB88-vdW": [1.64, 1.64, -0.8, 2.2, 4.3], "RPBE": [-0.19, 0.0, 13.0, 13.1, 13.1], "log10_prefactor": 16.6}], "(CH3)3CNH2*": [{"step": "(CH3)3CNH2* → CH3C(CH2)(CH3)NH2* + H*", "values": "as above"}, {"step": "(CH3)3CNH2* → (CH3)3CNH2(g)", "rev-vdW-DF2": [1.44, 1.44, 2.4, 4.9, 6.7], "r²SCAN+rVV10": [1.65, 1.65, 0.2, 3.1, 5.1], "optB88-vdW": [1.48, 1.48, 1.9, 4.5, 6.3], "RPBE": [0.3, 0.3, 13.0, 13.1, 13.1], "log10_prefactor": 17.6}], "tmm*": [{"step": "tmm* → CH2C(CH)CH2* + H*", "rev-vdW-DF2": [0.2, 0.77, 6.4, 7.6, 8.4], "r²SCAN+rVV10": [0.14, 0.75, 6.6, 7.7, 8.5], "optB88-vdW": [0.34, 0.91, 5.0, 6.4, 7.4], "RPBE": [0.33, 0.88, 5.2, 6.6, 7.6], "bonds_at_the_saddle": "C–H 1.60 Å", "log10_prefactor": 14.4}], "C6H6*": [{"step": "C6H6* → cyclo[CCHCHCHCHCH]* + H*", "values": "as above"}, {"step": "C6H6* → C6H6(g)", "rev-vdW-DF2": [2.45, 2.45, -9.6, -5.1, -1.9], "r²SCAN+rVV10": [2.83, 2.83, -13.7, -8.5, -4.8], "optB88-vdW": [2.2, 2.2, -7.0, -2.9, -0.1], "RPBE": [0.64, 0.64, 9.6, 10.8, 11.6], "log10_prefactor": 16.4}]}, "the_precursor_alone": {"about": "One dose and purge of the precursor on the clean face at 400 °C, in rev-vdW-DF2's simulation.", "gases_given_off_less_taken_up_per_nm2": {"H2(g)": 7.4, "Ru(C6H6)(tmm)(g)": -2.1, "C6H6(g)": 0.92}, "left_on_each_nm2": {"CCHC*": 5.3}, "one_of_its_routes": "Ru(C6H6)(tmm)(g) → Ru(s) + C6H6(g) + 4/3 CCHC* + 7/3 H2(g)", "steps": [{"step": "Ru(C6H6)(tmm)(g) → Ru(C6H6)(tmm)*", "values": "as above"}, {"step": "Ru(C6H6)(tmm)* → Ru(CH2C(CH)CH2)(C6H6)* + H*", "values": "as above"}, {"step": "Ru(CH2C(CH)CH2)(C6H6)* → Ru(C6H6)* + CH2C(CH)CH2*", "values": "as above"}, {"step": "Ru(C6H6)* → Ru* + C6H6*", "values": "as above"}, {"step": "C6H6* → C6H6(g)", "values": "as above"}, {"step": "CH2C(CH)CH2* → CH2C(C)CH2* + H*", "values": "as above"}, {"step": "CH2C(C)CH2* → CH2C(C)CH* + H*", "values": "as above"}, {"step": "CH2C(C)CH* → CH2CC* + CH*", "times": "1/3", "rev-vdW-DF2": [-0.5, 0.8, 5.6, 7.0, 8.0], "r²SCAN+rVV10": [-0.6, 0.85, 5.0, 6.5, 7.6], "optB88-vdW": [-0.48, 0.77, 5.9, 7.2, 8.2], "RPBE": [-0.49, 0.66, 7.0, 8.2, 9.0], "bonds_at_the_saddle": "C–C 1.87 Å", "log10_prefactor": 14.0}, {"step": "CH2C(C)CH* → CH2C(C)C* + H*", "times": "2/3", "values": "as above"}, {"step": "CH2C(C)C* → CH2CC* + C*", "times": "2/3", "values": "as above"}, {"step": "CH2CC* → CH2C* + C*", "values": "as above"}, {"step": "CH2C* → CHC* + H*", "rev-vdW-DF2": [-0.1, 0.81, 6.2, 7.5, 8.4], "r²SCAN+rVV10": [-0.18, 0.77, 6.6, 7.8, 8.7], "optB88-vdW": [0.03, 0.94, 4.8, 6.3, 7.4], "RPBE": [0.05, 0.93, 4.9, 6.4, 7.4], "bonds_at_the_saddle": "C–H 1.48 Å", "log10_prefactor": 14.6}, {"step": "CH* + C* → CHC*", "times": "1/3", "values": "as above"}, {"step": "CHC* + C* → CCHC*", "times": "4/3", "values": "as above"}, {"step": "2 H* → H2*, with no saddle by assumption", "times": "7/3", "note": "Many starts of H2* fell apart as they relaxed on the learned potential PET-MAD, so the simulation lets it split and rejoin with no saddle, beside any path that has one. DFT didn't test that.", "reaction_energy_eV": {"rev-vdW-DF2": 0.71, "r²SCAN+rVV10": 0.77, "optB88-vdW": 0.67, "RPBE": 0.66}}, {"step": "H2* → H2(g)", "times": "7/3", "rev-vdW-DF2": [0.52, 0.52, 9.1, 9.9, 10.5], "r²SCAN+rVV10": [0.69, 0.69, 7.3, 8.5, 9.3], "optB88-vdW": [0.44, 0.44, 9.9, 10.6, 11.1], "RPBE": [0.28, 0.28, 11.6, 12.0, 12.3], "log10_prefactor": 14.5}, {"step": "Ru* → Ru(s)", "values": "as above"}]}, "by_thermodynamics": {"about": "Each reactant's most favourable overall reaction by itself or with the film, whatever its rate, among the calculated solids and this network's gases, by rev-vdW-DF2's free energy at 300 °C.", "Ru(C6H6)(tmm)": {"reaction": "Ru(C6H6)(tmm)(g) → Ru(s) + 7 C(s) + 3 CH4(g)", "electronic energy, and free energy at 200, 300 and 400 °C with each gas at 1 bar, in eV": {"rev-vdW-DF2": [-5.36, -6.56, -6.78, -6.99], "r²SCAN+rVV10": [-5.51, -6.7, -6.93, -7.14], "optB88-vdW": [-5.46, -6.66, -6.89, -7.1], "RPBE": [-4.43, -5.63, -5.85, -6.06]}, "agreement": "The functionals agree on the sign at 300 °C, where they differ by up to 1.08 eV, or 16% of its mean size."}, "(CH3)3CNH2": {"reaction": "(CH3)3CNH2(g) → 5/4 C(s) + 1/2 N2(g) + 11/4 CH4(g)", "electronic energy, and free energy at 200, 300 and 400 °C with each gas at 1 bar, in eV": {"rev-vdW-DF2": [-0.53, -2.19, -2.48, -2.77], "r²SCAN+rVV10": [-0.49, -2.15, -2.44, -2.73], "optB88-vdW": [-0.62, -2.29, -2.58, -2.87], "RPBE": [-0.92, -2.58, -2.88, -3.17]}, "agreement": "The functionals agree on the sign at 300 °C, where they differ by up to 0.44 eV, or 17% of its mean size."}}, "decomposition_in_the_gas": {"method": "Single points in Gaussian bases in our DFT code, on PBE0-D3(BJ) structures, for the single steps that a search with the learned potential OrbMol-v2 found likeliest. Saddles have transition-state theory's rates, and bonds that break without one a ceiling, from rejoining at every collision. The rates are for 10 Pa of the vapour in 100 Pa of N2, and are forward ones alone, so less is lost where the products rejoin. Surfaces, chains and routes of several steps aren't counted, and can be far faster. Against 5 measured rates of silanes' and aluminium alkyls' eliminations at high pressure, the rates were off by a mean factor of 18.1 in ωB97M-V, 19.8 in PBE0-D3(BJ) and 86.0 in r²SCAN-D4. As free-energy barriers, in ωB97M-V, 8 differences between them of over 0.2 eV (0.68 on average) were 29% off, and 100% had the right sign. So ωB97M-V missed our pass mark (tenfold, with differences under 50% off and 85% right in sign). No transition metal's rate was checked, nor the slowing at low pressure. These rates aren't in the simulation.", "Ru(C6H6)(tmm)": {"fastest_at_400_°C": "Ru(C6H6)(tmm) → Ru(tmm) + C6H6", "doubts": ["Some of these results are doubtful; see the notes after them."], "log10 of a ceiling on the calculated channels' forward rate per second at 200, 300 and 400 °C": {"ωB97M-V": [-11.8, -6.5, -2.8], "PBE0-D3(BJ)": [-12.4, -7.0, -3.2], "r²SCAN-D4": [-13.9, -8.2, -4.2], "ωB97M(2)": [-18.7, -12.2, -7.6], "CCSD(T)": [-16.1, -10.0, -5.8]}, "notes_on_the_results": {"doubts": ["ωB97M-V's energy of Ru(C6H6)(tmm) → Ru(tmm) + C6H6 is 39 kJ/mol below CCSD(T)'s 324 (both electronic), so the main value is unsure.", "The energy of Ru(C6H6)(tmm) → Ru(tmm) + C6H6 by ωB97M(2) lies 44 kJ/mol outside the other functionals' 285 to 304 (all electronic). Either side may be wrong."]}}, "(CH3)3CNH2": {"fastest_at_400_°C": "(CH3)3CNH2 → CH3C(CH3)NH2 + CH3", "log10 of a ceiling on the calculated channels' forward rate per second at 200, 300 and 400 °C": {"ωB97M-V": [-17.9, -11.6, -7.0], "PBE0-D3(BJ)": [-16.1, -9.9, -5.6], "r²SCAN-D4": [-13.8, -7.9, -3.9], "ωB97M(2)": [-18.6, -12.3, -7.6], "CCSD(T)": [-18.3, -11.8, -7.1]}}}}, "simulated_growth": {"about": "Simulated every 25 °C. Growth is the metal's atoms a nm² in the last cycle, and counts from 0.15. It's unlimited, as in chemical vapour deposition, if it's over 30 or if a dose of the precursor by itself still deposits over a quarter as much after 200 to 1,900 s of it, on the shared steps, which lack any traps or routes that this cycle's add. That deposit may then still be changing, by tenfold or more. What one reactant deposits otherwise is named at about that share, and etching is a net loss of the metal. Such rates assume an endless supply of gas. Self-limited growth needn't be saturated, since the cycle may clear the residues that stop a reactant by itself. A window is where growth is self-limited, the metal's share of the deposit is within 9 at.% of the film's, the precursor doesn't go on depositing with its residues, and no foreign solid is named. One is named only if it's favoured at the end of every dose (in unlimited growth, of the precursor's), among the elements and the incomplete set of compounds, nearly all binary, that were calculated. The face also has to hold over one atom a nm² of each of its foreign elements, even if only in whole ligands, so a solid may be favoured within a window too. Of several, the one that gains most for each of its atoms is named, though another may be more stable. All four functionals put every checked deposition from a halide, a carbonyl or RuO4 too far uphill, by about half of its enthalpy's mean size, so a lack of growth, or etching, may be false even where they agree.", "doubt": "The precursor's carbon has no sink in the model's main runs, so any that stays shuts the face, and limits the growth by assumption. A lack of deposition by the precursor alone, or a window's upper end, is therefore no sign that it's stable. In the other limit, if its carbon can also become graphite with no barrier, which may be too easy, the precursor alone first goes on depositing at 275 °C in rev-vdW-DF2. Only bare C atoms and chains become graphite, so any other fragments can jam the face, and delay that by over 100 K.", "rev-vdW-DF2": {"outcomes": {"50 to 650 °C": "no growth of Ru, with solid C favoured"}, "°C": [100, 150, 200, 250, 300, 350, 400], "Ru in a cycle": [0, 0, 0, 0, 0, 0, 0], "Ru from the precursor alone, with no sink for its carbon": [0, 0, 0, 0, 0, 0, 0], "Ru from the precursor alone, if its residues can form solids, and its carbon graphite, with no barrier": [0, 0, 0.0085, 0, 5.3, 26, 970], "C left in broken ligands by its first dose": [14, 14, 14, 15, 15, 16, 16], "at_400_°C_where_the_cycles_give_no_growth": {"left_on_each_nm2": {"CCHC*": 5.3}, "most_limiting_step": "None was confirmed. Making Ru(CH2C(CH)CH2)(C6H6)* → Ru(C6H6)* + CH2C(CH)CH2* ten times faster both ways raises the growth a few cycles later from 8.1e-06 to 1.2e-05, the most of 19 tried that pile up no residue, but that gain fades. Over the last 20 of 200 more cycles the mean growth is 6.7e-06 with that haste, and 5.9e-06 without. No other step was followed so long."}}, "r²SCAN+rVV10": {"outcomes": {"50 to 650 °C": "no growth of Ru, with solid C favoured"}, "°C": [100, 150, 200, 250, 300, 350, 400], "Ru in a cycle": [0, 0, 0, 0, 0, 0, 0], "Ru from the precursor alone, with no sink for its carbon": [0, 0, 0, 0, 0, 0, 0], "Ru from the precursor alone, if its residues can form solids, and its carbon graphite, with no barrier": [0, 0, 0, 2.9, 4.7, 5.8, 29], "C left in broken ligands by its first dose": [13, 12, 12, 14, 15, 15, 16], "at_400_°C_where_the_cycles_give_no_growth": {"left_on_each_nm2": {"CCHC*": 5.3, "N*": 0.06}, "most_limiting_step": "None was found within a few cycles, but making C2H2* → C2H2(g) ten times faster both ways helps later. Over the last 20 of 200 more cycles the mean growth is 2e-05 with that haste, and 2e-06 without. No other step was followed so long."}}, "optB88-vdW": {"outcomes": {"50 to 650 °C": "no growth of Ru, with solid C favoured"}, "°C": [100, 150, 200, 250, 300, 350, 400], "Ru in a cycle": [0, 0, 0, 0, 0, 0, 0], "Ru from the precursor alone, with no sink for its carbon": [0, 0, 0, 0, 0, 0, 0], "Ru from the precursor alone, if its residues can form solids, and its carbon graphite, with no barrier": [0, 0, 0, 0, 5.0, 80, 2200], "C left in broken ligands by its first dose": [15, 14, 15, 15, 15, 16, 16], "at_400_°C_where_the_cycles_give_no_growth": {"left_on_each_nm2": {"CCHC*": 5.3}, "most_limiting_step": "C2H2* → C2H2(g), in the dose and purge of (CH3)3CNH2. Its barrier on the bare face is 3.00 eV. Made ten times faster both ways, it raises the growth a few cycles later from 0.00022 to 0.0022, the most of 12 tried that pile up no residue. Over the last 20 of 200 more cycles the mean growth is 0.0024 with that haste, and 0.00022 without."}}, "RPBE": {"outcomes": {"50 to 175 °C": "no growth of Ru", "200 to 650 °C": "no growth of Ru, with solid C favoured"}, "°C": [100, 150, 200, 250, 300, 350, 400], "Ru in a cycle": [0, 0, 0, 0, 0, 0, 0], "Ru from the precursor alone, with no sink for its carbon": [0, 0, 0, 0, 0, 0, 0], "Ru from the precursor alone, if its residues can form solids, and its carbon graphite, with no barrier": [0, 0, 0, 0, 0, 0, 0], "C left in broken ligands by its first dose": [0, 0, 0, 0, 0.012, 0.025, 0.049], "at_400_°C_where_the_cycles_give_no_growth": {"left_on_each_nm2": {"C*": 3.8, "N*": 0.52, "C2*": 0.18}, "most_limiting_step": "The face is still slowly filling with C, of which the doses remove less than they bring."}}, "rev-vdW-DF2, if every adsorbate crowds every other": {"50 to 650 °C": "no growth of Ru, with solid C favoured"}}, "one_simulated_cycle": {"about": "Cycle 100 of rev-vdW-DF2's simulation at 400 °C, on each nm². Only the largest amounts are given.", "doses": [{"dose": "Ru(C6H6)(tmm)", "gases_given_off_less_taken_up": {}, "left_after_its_purge": {"CCHC*": 5.3}}, {"dose": "(CH3)3CNH2", "gases_given_off_less_taken_up": {}, "left_after_its_purge": {"CCHC*": 5.3}}]}, "simulated_window_up_to_400_°C": {"rev-vdW-DF2": "none", "r²SCAN+rVV10": "none", "optB88-vdW": "none", "RPBE": "none", "agreement": "No functional has one.", "rev-vdW-DF2, if every adsorbate crowds every other": "none"}}